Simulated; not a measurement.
{"material": "amorphous Ge₀.₈Ba₀.₂O₁.₈ on GaN", "family": "amorphous insulators on GaN and silicon carbide", "design": {"channel": "GaN", "host": "Ge", "guest": "Ba", "share": 0.2, "nitrogen": 0}, "what": "one cell of amorphous Ge₀.₈Ba₀.₂O₁.₈", "formula": "Ba8Ge32O72", "method": "Quenched from the melt with the learned potential PET-MAD, which also gave the vibrations, and relaxed with its cell in r²SCAN (our DFT code). The gap with vibrations is from one snapshot, so its difference from the gap at rest is noisy. A gap is at Γ. It passes over one filled level for every 20 anions, and up to as many empty ones that are spread over fewer than ten atoms. The optical permittivity is from r²SCAN in VASP.", "check_against_measurements": {"summary": "Barriers for holes were compared with 18 photoemission values from three groups, mostly of simple oxides on GaN. A change of insulator within one group's values was 0.63 eV off, against 1.03 eV for predicting no change, but among the metal oxides alone it was hardly better than predicting no change. Barriers for electrons failed the same check (1.6 eV off, no better than no change), and oxynitrides, the interface's own dipole and the other properties are unchecked.", "properties": {"barrier for holes": {"bar": "missed, with an error in a change of 0.63 eV, where 0.5 was allowed and predicting no change gives 1.03", "least_change_taken_as_resolved": "0.65 eV"}}, "failed": {"barrier for electrons": "an error in a change of 1.63 eV, against a bar of 0.50 and 1.60 for predicting no change"}}, "known_limit": "Against 12 measured cases on GaN and SiC, ten of this method's conduction edges were within about 0.8 eV, as often high as low. MgO's was about 3 eV too low, and that of an oxide of Al and Ti 1.5 eV too high. So a change in the barrier for electrons between insulators was no better than predicting none.", "caveats": ["By our own rule, a cell is partly crystallised if its cations' strongest Bragg peak is over half a perfect crystal's. Glassy ones have 0.15 to 0.4 of it, and some lie between.", "The hybrid's gaps of these glasses can miss those of real films by about 2 eV either way. Silica's is 9.9 eV against a measured 8.9 (Afanas'ev and Stesmans, 2000), and MgO's barriers on GaN are 2.3 eV for holes and 0.1 for electrons, against a measured 1.2 and 2.8 (Supardan and colleagues, 2019)."], "quench_ps": 13.8, "partly_crystallised": false, "density_g_cm3": 4.242, "optical_permittivity_zz": 2.802, "gap_ev": {"r2scan": 3.306, "hse06": 4.449, "dielectric_dependent_pbe0": 6.284, "dielectric_dependent_pbe0_with_vibrations": 5.878}, "cations": {"Ba": {"anions_around": 6.0, "median_bond_angstrom": 2.815}, "Ge": {"anions_around": 4.219, "median_bond_angstrom": 1.766}}, "largest_force_left_ev_angstrom": 0.035, "structure_from_learned_potential": {"lattice_angstrom": [[12.243, 0.0, 0.0], [0.0, 12.243, 0.0], [0.0, 0.0, 12.243]], "sites_fractional": [["O", 0.3618, 0.6564, 0.6939], ["O", 0.5481, 0.2855, 0.4425], ["O", 0.0079, 0.6479, 0.4526], ["Ge", 0.6072, 0.8741, 0.1628], ["Ge", 0.6686, 0.1577, 0.8176], ["O", 0.1917, 0.0497, 0.7941], ["O", 0.8865, 0.3723, 0.7948], ["Ge", 0.2958, 0.5076, 0.3704], ["Ge", 0.3552, 0.9634, 0.5593], ["O", 0.0041, 0.0854, 0.9342], ["Ba", 0.0335, 0.2829, 0.5214], ["O", 0.1643, 0.756, 0.3963], ["O", 0.2071, 0.0303, 0.0324], ["Ge", 0.4493, 0.1815, 0.6933], ["Ge", 0.8137, 0.5773, 0.9782], ["Ge", 0.018, 0.33, 0.8293], ["Ge", 0.0328, 0.7706, 0.3388], ["O", 0.1635, 0.6245, 0.8008], ["Ge", 0.2497, 0.117, 0.3895], ["O", 0.6363, 0.2053, 0.2466], ["O", 0.239, 0.2446, 0.4621], ["O", 0.1312, 0.5305, 0.5775], ["Ge", 0.285, 0.944, 0.805], ["Ge", 0.0343, 0.023, 0.2825], ["O", 0.3961, 0.1468, 0.0555], ["O", 0.7324, 0.9563, 0.165], ["O", 0.8825, 0.7856, 0.2505], ["Ba", 0.3859, 0.4668, 0.7974], ["O", 0.2317, 0.817, 0.8458], ["O", 0.7721, 0.0641, 0.7758], ["O", 0.8248, 0.5874, 0.1233], ["O", 0.7744, 0.2131, 0.9311], ["O", 0.5804, 0.1278, 0.6976], ["O", 0.9487, 0.6065, 0.6864], ["O", 0.023, 0.0789, 0.1495], ["Ge", 0.7692, 0.3437, 0.8724], ["Ge", 0.0538, 0.0788, 0.8021], ["O", 0.0251, 0.8704, 0.009], ["O", 0.2591, 0.4354, 0.9606], ["O", 0.0939, 0.1128, 0.3745], ["O", 0.8676, 0.4778, 0.5077], ["Ge", 0.8346, 0.8439, 0.5016], ["O", 0.4074, 0.2135, 0.8284], ["O", 0.803, 0.9229, 0.6137], ["O", 0.3821, 0.4123, 0.4253], ["O", 0.8758, 0.1505, 0.5646], ["Ge", 0.5974, 0.6572, 0.8306], ["Ge", 0.812, 0.9113, 0.2759], ["O", 0.7532, 0.3544, 0.3499], ["O", 0.1519, 0.7456, 0.6198], ["Ge", 0.2485, 0.7287, 0.7277], ["O", 0.4133, 0.2958, 0.616], ["O", 0.3994, 0.1447, 0.4055], ["O", 0.2516, 0.9888, 0.4621], ["O", 0.7401, 0.8868, 0.3994], ["Ba", 0.5917, 0.0601, 0.4093], ["Ge", 0.6113, 0.3229, 0.3196], ["O", 0.706, 0.6612, 0.9332], ["Ba", 0.3464, 0.8216, 0.2997], ["O", 0.0454, 0.6567, 0.2378], ["O", 0.3643, 0.0819, 0.6386], ["Ge", 0.0653, 0.9999, 0.0343], ["O", 0.505, 0.6494, 0.356], ["O", 0.0413, 0.2115, 0.7496], ["O", 0.9747, 0.9931, 0.7209], ["O", 0.6402, 0.7656, 0.7511], ["O", 0.5573, 0.8316, 0.038], ["O", 0.4618, 0.8985, 0.4974], ["O", 0.5869, 0.1063, 0.9279], ["O", 0.5202, 0.9337, 0.2513], ["Ge", 0.9078, 0.6096, 0.5492], ["Ge", 0.8549, 0.0527, 0.6583], ["Ge", 0.2658, 0.1327, 0.1154], ["Ge", 0.1666, 0.3728, 0.0396], ["O", 0.3995, 0.9844, 0.8768], ["O", 0.2026, 0.2614, 0.1248], ["Ba", 0.8057, 0.1847, 0.1333], ["Ge", 0.8317, 0.4682, 0.3669], ["O", 0.1566, 0.4719, 0.3545], ["Ba", 0.8287, 0.8139, 0.8259], ["O", 0.7655, 0.4407, 0.9757], ["Ge", 0.4443, 0.1117, 0.9264], ["O", 0.8052, 0.7105, 0.5475], ["O", 0.9616, 0.8579, 0.4398], ["O", 0.2967, 0.6164, 0.4641], ["Ba", 0.5289, 0.6907, 0.5671], ["Ge", 0.492, 0.5624, 0.2475], ["O", 0.5753, 0.5421, 0.7544], ["Ge", 0.0817, 0.5523, 0.7106], ["O", 0.6701, 0.756, 0.2215], ["O", 0.78, 0.5988, 0.3427], ["O", 0.2655, 0.0759, 0.2469], ["O", 0.4713, 0.6693, 0.9066], ["O", 0.5635, 0.4366, 0.2489], ["O", 0.3459, 0.539, 0.2411], ["O", 0.1031, 0.476, 0.1228], ["Ge", 0.4633, 0.7165, 0.0412], ["O", 0.3385, 0.7512, 0.0933], ["O", 0.0477, 0.3219, 0.9671], ["O", 0.5262, 0.6098, 0.1168], ["Ge", 0.162, 0.6582, 0.5057], ["Ge", 0.3962, 0.2774, 0.4702], ["Ba", 0.1362, 0.6898, 0.0147], ["O", 0.3129, 0.8832, 0.6746], ["O", 0.9502, 0.4354, 0.293], ["O", 0.8891, 0.028, 0.3041], ["Ge", 0.0644, 0.5146, 0.2537], ["O", 0.9309, 0.6267, 0.9224], ["O", 0.098, 0.4156, 0.7494], ["O", 0.078, 0.8888, 0.2586], ["O", 0.6597, 0.304, 0.7885], ["Ge", 0.7841, 0.6757, 0.2226]]}, "structure_after_r2scan": {"lattice_angstrom": [[12.009, 0.276, 0.017], [0.276, 12.148, -0.196], [0.017, -0.196, 12.286]], "sites_fractional": [["O", 0.3805, 0.6406, 0.7043], ["O", 0.553, 0.2904, 0.4482], ["O", 0.0156, 0.6451, 0.4535], ["Ge", 0.6126, 0.8799, 0.1592], ["Ge", 0.6578, 0.1671, 0.8189], ["O", 0.1825, 0.0468, 0.7986], ["O", 0.8482, 0.3831, 0.781], ["Ge", 0.2972, 0.4977, 0.3591], ["Ge", 0.3556, 0.9731, 0.5562], ["O", 0.9912, 0.0824, 0.9402], ["Ba", 0.0243, 0.2831, 0.5359], ["O", 0.1819, 0.7414, 0.4067], ["O", 0.2001, 0.0164, 0.0373], ["Ge", 0.442, 0.1847, 0.6899], ["Ge", 0.842, 0.57, 0.9814], ["Ge", 0.9769, 0.3353, 0.8292], ["Ge", 0.0488, 0.7703, 0.3486], ["O", 0.1716, 0.6096, 0.8041], ["Ge", 0.2479, 0.1235, 0.389], ["O", 0.6363, 0.2172, 0.2406], ["O", 0.2359, 0.2511, 0.4662], ["O", 0.1175, 0.5218, 0.5872], ["Ge", 0.2833, 0.9392, 0.7951], ["Ge", 0.0332, 0.0244, 0.2884], ["O", 0.3832, 0.1468, 0.0491], ["O", 0.7373, 0.9604, 0.1625], ["O", 0.8933, 0.7902, 0.2534], ["Ba", 0.4062, 0.4508, 0.8152], ["O", 0.2377, 0.8118, 0.8389], ["O", 0.77, 0.0723, 0.7802], ["O", 0.8696, 0.5989, 0.1213], ["O", 0.7491, 0.2428, 0.9192], ["O", 0.5733, 0.1201, 0.695], ["O", 0.9439, 0.6231, 0.6887], ["O", 0.0088, 0.0674, 0.1534], ["Ge", 0.7225, 0.3802, 0.8614], ["Ge", 0.0404, 0.0775, 0.8069], ["O", 0.017, 0.8624, 0.0006], ["O", 0.2487, 0.4119, 0.9458], ["O", 0.0907, 0.1228, 0.3733], ["O", 0.872, 0.4814, 0.5041], ["Ge", 0.8348, 0.8459, 0.4984], ["O", 0.3939, 0.2146, 0.8257], ["O", 0.7936, 0.9228, 0.6136], ["O", 0.3808, 0.3807, 0.3709], ["O", 0.8658, 0.1447, 0.5628], ["Ge", 0.6298, 0.6459, 0.8538], ["Ge", 0.8152, 0.9167, 0.2748], ["O", 0.7587, 0.3542, 0.3572], ["O", 0.163, 0.7339, 0.6258], ["Ge", 0.2562, 0.7074, 0.7332], ["O", 0.41, 0.3038, 0.6143], ["O", 0.4016, 0.1412, 0.4098], ["O", 0.2508, 0.993, 0.4566], ["O", 0.7404, 0.887, 0.395], ["Ba", 0.6029, 0.0692, 0.4086], ["Ge", 0.6128, 0.3308, 0.3253], ["O", 0.7381, 0.6745, 0.9502], ["Ba", 0.3437, 0.8408, 0.2941], ["O", 0.0593, 0.6599, 0.2413], ["O", 0.3466, 0.0941, 0.6368], ["Ge", 0.0558, 0.9917, 0.0345], ["O", 0.4991, 0.6756, 0.3574], ["O", 0.0118, 0.2088, 0.7568], ["O", 0.97, 0.9874, 0.7209], ["O", 0.6582, 0.7266, 0.7472], ["O", 0.5581, 0.8364, 0.0352], ["O", 0.4718, 0.912, 0.4959], ["O", 0.5798, 0.1067, 0.9249], ["O", 0.5232, 0.9408, 0.2507], ["Ge", 0.9128, 0.6122, 0.5487], ["Ge", 0.8468, 0.0526, 0.6591], ["Ge", 0.2544, 0.1287, 0.1119], ["Ge", 0.1485, 0.3652, 0.0258], ["O", 0.3971, 0.9815, 0.869], ["O", 0.1747, 0.2532, 0.1126], ["Ba", 0.8064, 0.2136, 0.1136], ["Ge", 0.8332, 0.4703, 0.3637], ["O", 0.1566, 0.4676, 0.3448], ["Ba", 0.8538, 0.807, 0.8171], ["O", 0.7788, 0.4429, 0.9869], ["Ge", 0.4353, 0.1109, 0.9198], ["O", 0.8036, 0.7127, 0.5382], ["O", 0.9699, 0.8565, 0.4504], ["O", 0.3002, 0.5759, 0.4812], ["Ba", 0.5289, 0.7157, 0.5665], ["Ge", 0.4958, 0.5792, 0.2533], ["O", 0.6367, 0.5034, 0.8247], ["Ge", 0.0708, 0.5476, 0.7235], ["O", 0.6789, 0.7567, 0.2085], ["O", 0.7819, 0.6025, 0.3341], ["O", 0.2658, 0.0825, 0.2452], ["O", 0.4925, 0.6605, 0.9097], ["O", 0.5797, 0.4575, 0.2662], ["O", 0.3483, 0.5549, 0.2419], ["O", 0.104, 0.4795, 0.1135], ["Ge", 0.4704, 0.7199, 0.0413], ["O", 0.3386, 0.755, 0.0849], ["O", 0.0166, 0.33, 0.9654], ["O", 0.5319, 0.6143, 0.1207], ["Ge", 0.1661, 0.6406, 0.5121], ["Ge", 0.3961, 0.2785, 0.4681], ["Ba", 0.1434, 0.6841, 0.019], ["O", 0.3217, 0.8848, 0.6641], ["O", 0.9496, 0.4366, 0.281], ["O", 0.8885, 0.0289, 0.3201], ["Ge", 0.0637, 0.515, 0.2462], ["O", 0.9587, 0.5967, 0.9078], ["O", 0.0679, 0.4087, 0.7507], ["O", 0.0924, 0.8891, 0.2727], ["O", 0.6142, 0.3072, 0.7874], ["Ge", 0.8007, 0.6802, 0.2186]]}, "run_times": ["r²SCAN and HSE06 on the channel's crystal in our DFT code (4 atoms): 11 s on 16 vCPUs (Intel Xeon).", "melt, quench and vibrations of the glass with PET-MAD, 6 runs (112 atoms): 1,061 to 2,265 s each on 4 vCPUs (AMD EPYC, Intel Xeon).", "r²SCAN relaxation of the glass in our DFT code, 6 runs (112 atoms): 229 to 1,703 s each on 16 vCPUs (Intel Xeon).", "levels of the glass in our DFT code, once with HSE06 and twice with dielectric-dependent PBE0, 6 runs (112 atoms): 592 to 1,079 s each on 16 vCPUs (Intel Xeon).", "melt and quench of the insulator on the channel with PET-MAD, 10 runs (289 atoms): 813 to 1,792 s each on 16 vCPUs (AMD EPYC, Intel Xeon).", "r²SCAN relaxation of the stack in our DFT code, 10 runs (379 atoms): 456 to 1,455 s each on 16 vCPUs (Intel Xeon)."]}